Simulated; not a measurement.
{"formula": "KCr2HfO8", "space_group": "C2/m", "property": "effective masses", "method": {"name": "r²SCAN+U without spin–orbit coupling or phonons, as the bare bands' conductivity masses, averaged over each edge's carriers at 300 K", "program": "The DFT code and BoltzTraP2 26.3.1", "known_error": "Our tests don't cover masses that fail their checks, or that are from a gap under 0.1 eV."}, "notes": ["The calculated cell is nearly 2 copies of a smaller one. That folds the bands, so the next band can be the same one, brought from another wavevector.", "These masses can depend strongly on the U, and with the same U two codes differed by a quarter in one of our tests. Real carriers in such a crystal may hop as small polarons, which are left out.", "The remaining notes are on the crystal's structure and ground state.", "r²SCAN+U can choose the wrong magnetic order, or give one to a crystal that really has none."], "caution": "Some of these results are doubtful; see the notes after them.", "values": {"electron_mass_mₑ": null, "hole_mass_mₑ": null}, "structure": {"cell": {"a": 9.087, "b": 5.645, "c": 7.741, "beta": 93.45}, "sites": [["K", "2a", 0, 0, 0], ["Cr", "4i", 0.3647, 0, 0.7233], ["Hf", "2c", 0, 0, 0.5], ["O", "4i", 0.2191, 0, 0.5797], ["O", "4i", 0.3142, 0, 0.9169], ["O", "8j", 0.0361, 0.2527, 0.3132]], "relaxed_in": "r²SCAN+U (U = 1 eV on Cr)", "starting_structure": "a calculated one from the Alexandria database"}, "ground_state": {"method": "r²SCAN+U", "program": "dft", "energy_above_hull_meV_per_atom": 69, "magnetic_order": "ferromagnetic"}, "notes_on_the_results": {"notes": ["Carrier masses, by BoltzTraP2 on the DFT code's bands in r²SCAN+U without spin–orbit coupling, whose gap is 0.07 eV. They are averaged over the carriers in all of a band edge's valleys at 300 K, with one relaxation time. The figures in these notes are only a guide, and aren't given as values.", "Electrons: 2.62 mₑ along b, 5.14 at 3° from a and 14.4 at 3° from the normal to the ab plane, with a harmonic mean of 4.64. Their density-of-states mass, that of one band with both spins which would hold as many carriers as all their valleys do, is 2.93 mₑ. At the edge's own wavevector, the next band of its spin lies 0.24 eV higher. Among the states within 0.1 eV of the edge, that vertical distance falls to about 0.01 eV. The other spin's edge lies about 0.52 eV higher.", "Holes: 1.06 mₑ along a, 3.10 along b and 4.37 normal to the ab plane, with a harmonic mean of 2.01. Their density-of-states mass, that of one band with both spins which would hold as many carriers as all their valleys do, is 1.29 mₑ. At the edge's own wavevector, the next band of its spin lies 0.19 eV lower. Among the states within 0.1 eV of the edge, that vertical distance falls to about 0.06 eV. The other spin's edge lies about 2.48 eV lower.", "With a gap under 0.1 eV the masses are unsure, since a slight error in the levels could close it, or change a light mass greatly.", "The remaining notes are on the crystal's structure and ground state.", "A distortion to a lower symmetry shifts atoms by up to 0.08 Å, which is averaged out in the structure that is given.", "In our tests on oxides of tetravalent or pentavalent Cr, so narrow a gap in r²SCAN with a U was typically a quarter of HSE06's. So it may be several times too narrow, though the only one that we could set against measurement was too wide."]}, "run_times": {"this_property": ["r²SCAN+U single point with band energies, 5 runs (24 atoms, 100 k-points, spin-polarised): from 18 s (bands at 46 k-points) to 2.9 min (bands at 320 k-points) on 16 vCPUs, summing to 7.8 min.", "BoltzTraP2, band interpolation and Boltzmann transport (24 atoms, 8 bands, 552 irreducible k-points): 8 s on 4 vCPUs (AMD EPYC).", "Together these used 2.1 vCPU-hours."]}}